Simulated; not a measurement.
{"title": "Selective deposition: a molecule's loss from a full layer of ethanedithiol [1,2-ethanedithiol] on amorphous Si₃N₄ with 4.3 NH₂ and 4.3 NH per nm², by heat", "notation": "A star marks what is bound to the surface. Where an atom or a bond is called the face's, it may be the layer's.", "scope": "Only a few sorts of loss were searched, and “the by-product” is whatever leaves the layer. The molecule's going back as it came isn't among them. A step that takes a proton of the face's was tried only for a molecule with one nearby. No other isomer of what leaves was searched.", "series": [{"series": "Selective deposition: a molecule's loss from a layer of ethanedithiol [1,2-ethanedithiol] on each surface, by heat", "what_changes": "the surface"}, {"series": "Selective deposition: a molecule's loss from a layer of each inhibitor on amorphous Si₃N₄ with 4.3 NH₂ and 4.3 NH per nm², by heat", "what_changes": "the inhibitor"}], "method": {"slab": "The slab was cut from a glass that learned NEP potentials quenched from the melt, and that r²SCAN+rVV10 relaxed to zero stress. Its lower part is held, and the cut bonds there are capped with H. The learned PET-MAD-S 1.6 annealed both the glass and the slab's top, and r²SCAN+rVV10 then chose among several forms. It carries a layer of C₂H₅S₂ from ethanedithiol, held by S–Si bonds, in place of some of the face's NH₂ (ethanedithiol + NH₂* → C₂H₅S₂* + NH₃), with 4 in the cell, or 3.4 per nm². Learned potentials proposed that packing, and it's full by our own criterion. For each sort of loss up to three molecules were tried, from the half that the potential finds better held (or the nearest pairs, for a disulfide), and the easiest is given. A weaker one may go sooner, and the last ones later. For this record DFT relaxed all but the 39 held atoms of the slab's 129 (Si₃₁C₈H₄₀N₄₂S₈), in a periodic cell of 10.73 by 10.87 Å at 87° (1.16 nm²) that is 27.5 Å high.", "dft": "Plane-wave PAW DFT, with a cutoff of 510 eV (around which the plane waves fade out), the Γ point alone, Gaussian smearing of 0.01 eV and a dipole correction. Each gas is one molecule in a box, at the same cutoff. Structures were converged on r²SCAN+rVV10's own forces, to 0.03 eV/Å unless a doubt says otherwise, by our optimiser, in which a learned potential only chooses the next point. Each energy is then a single point with a search for lower electronic states, magnetic ones included. The values in HSE06-D3(BJ), optB88-vdW, rev-vdW-DF2 and ωB97M-V are such single points on r²SCAN+rVV10's structures, and not those methods' own minima or saddles.", "search_for_reactions": "The sorts of reaction were chosen by rule, from the molecule's groups and the face's sites. Each was searched with the potential PET-MAD (PET-MAD-S 1.6, learned from r²SCAN without spin), with D3(BJ) added, from many conformers at a few sites of each kind, by climbing from half-made bonds and by driving them. DFT followed the likeliest paths of the likeliest sorts, going by their tops and by how firmly their products are held. A product is its own path's, where one was joined, and a lower one may lie at another site. A saddle has a negative curvature in DFT, and was followed down on both sides. No barrier was searched for between the layer and a path's own start. A lower path, or another reaction altogether, may exist.", "warnings": "The optimiser's points go through the program's interface for dynamics, which can warn of a trajectory's energy whenever the search jumps to an unrelated structure. A real change of electronic state at a given structure shows against its single point, and is then listed as a doubt.", "states": "All of these are r²SCAN+rVV10's, unless a key names another method. An atom's number is its place in the cell, and a bonded neighbour is any atom within about 1.3 times the sum of the covalent radii, which at a saddle can be a mere contact. Energies count from the surface before the step, with any arriving gas far away. An imaginary wavenumber is from DFT's curvature along a direction that the optimiser's model gave, so its size is a lower limit. A slab's gap and edges are those of the whole thin slab at its k-points, surface states and underside included, so they aren't the material's own. Where a molecule has no bound empty level, its LUMO is a state of its box. The dipole is the whole cell's, and is positive where its positive end is on top. Lists of vibrations hold the other atoms still, and so can give a smaller imaginary one. Positions are those of the molecule and the atoms that hold it, with the vacuum along +z."}, "known_errors": ["This method's transition states missed our check against measurements: r²SCAN+rVV10 put 18 of 19, mostly of small molecules on silicon and metals, lower against the gas than experiments do, and was off by 0.38 eV on average (76% of their mean size, or 3.7 decades in a rate at 250 °C), and rev-vdW-DF2 by 0.30 eV (59%). A second check judged r²SCAN+rVV10's mean errors by pass marks that we fixed beforehand. Its measurements are mostly of small molecules, and its desorptions mostly of weakly bound ones, near 200 K. The 55 free-energy barriers to desorption from metals were 22% off, mostly too high, which passes, but is no better than guessing one value for all (rev-vdW-DF2 was 30% off, mostly too low, and misses). Without Au and Ag r²SCAN+rVV10's error is 32%, which would miss. The 31 on bare oxides and graphite were 18% off, which passes (rev-vdW-DF2 was 29% off, and misses). The 20 prefactors of desorption were 1.5 decades off, mostly too high, which only just passes, but is no better than guessing one value for all. The 16 free-energy barriers to a first reaction on metals were 26% off, mostly too low, which misses (rev-vdW-DF2 was 26% off, mostly too low, and misses). The 14 free-energy barriers to a layer's decomposition on metals were 51% off, mostly too high, which misses, and is no better than guessing one value for all (rev-vdW-DF2 was 50% off, and misses). The worst was four times too high, in a perfect layer that left its fragments no free site, and 3 more layers gave no value. The 10 chances that a precursor reacts at a collision were 4.2 decades off, too high in 8, which misses, and is no better than guessing one value for all (rev-vdW-DF2 was 4.0 decades off, too high in 8, and misses). About half of those references are our estimates from the dose that saturates a face, whereas the calculation is for its best site. The 12 chances that H₂ or CH₄ reacts at a collision with a metal were 1.6 decades off, too high in 12, which passes (rev-vdW-DF2 was 1.0 decades off, too high in 10, and passes). The 43 full layers' densities were 27% off, which misses. On metals the outcome was right for 42 of 43 molecules that react on heating, and 18 of 27 that leave whole, which misses. Another 5 of its slowest cases hadn't ended. No rate was checked for a precursor of Mo, Ru or Hf, on a native oxide, or for any precursor on a layer.", "Outside the rates, energies are electronic ones, extrapolated to no smearing, with no zero-point, thermal or entropy terms and no spin–orbit coupling. They hold for this slab and coverage, and the slab's size wasn't varied for this case.", "The layer is one small, perfect patch, and its neighbours' rearranging adds noise to every energy. A molecule beside a gap, a step or an earlier loss may go much sooner. One that has made further bonds to the face or to its neighbours, which this layer leaves out, may go much later.", "These are calculated steps on ideal slabs, and no forecast of whether or where a film grows, even where the methods agree. A rule that we built on such steps called 22 of 50 published cases of selective deposition rightly (44%), where always saying “no selectivity” gets 25.", "The Si₃N₄ slab isn't in its lowest form. The values here count from the slab as it was prepared, unless they say otherwise."], "doubts": ["This is one patch of 1.2 nm² of one glass, whose sites differ from each other and from other patches'. Its top has tetrahedra that share an edge, which may be unusually reactive.", "Some of these results are doubtful; see the notes after them."], "reactions": [{"sort": "loss of an alkene", "equation": "C₂H₅S₂* → C₂H₄S + S* + H*", "reacting_bonds": {"where_the_path's_search_began": "with a hydrogen going to an NH₂ bonded to one Si, for the first molecule that was tried", "bonds_to_form": ["H127–N91"], "bonds_to_break": ["S121–C122", "C123–H127"]}, "outcome": "One saddle was found on the path.", "values": [{"quantity": "energy of the highest saddle, from the surface before it", "eV": {"r²SCAN+rVV10": 2.08, "HSE06-D3(BJ)": 2.16, "optB88-vdW": 2.0, "rev-vdW-DF2": 1.95, "ωB97M-V": 2.4}, "agreement": "The slab's 5 methods with dispersion agree on the sign, and span 0.45 eV, or 22% of r²SCAN+rVV10's value."}, {"quantity": "reaction energy with all the products on the surface, from the surface before it", "eV": {"r²SCAN+rVV10": 0.98, "HSE06-D3(BJ)": 1.04, "optB88-vdW": 0.91, "rev-vdW-DF2": 0.92, "ωB97M-V": 1.08}, "agreement": "The slab's 5 methods with dispersion agree on the sign, and span 0.17 eV, or 17% of r²SCAN+rVV10's value."}, {"quantity": "reaction energy with the by-product in the gas, from the surface before it", "eV": {"r²SCAN+rVV10": 1.54, "HSE06-D3(BJ)": 1.69, "optB88-vdW": 1.58, "rev-vdW-DF2": 1.44, "ωB97M-V": 1.69}, "agreement": "The slab's 5 methods with dispersion agree on the sign, and span 0.25 eV, or 16% of r²SCAN+rVV10's value."}, {"quantity": "desorption energy of the by-product, which includes the surface's relaxation afterwards, with no barrier searched for", "eV": {"r²SCAN+rVV10": 0.56, "HSE06-D3(BJ)": 0.64, "optB88-vdW": 0.67, "rev-vdW-DF2": 0.53, "ωB97M-V": 0.61}, "agreement": "The slab's 5 methods with dispersion agree on the sign, and span 0.14 eV, or 25% of r²SCAN+rVV10's value."}], "states": [{"state": "the path's start", "is": "a minimum", "energy_eV": 0.11, "lengths_Å": {"H127–N91": 2.3, "S121–C122": 1.84, "C123–H127": 1.09}}, {"state": "the saddle", "is": "a saddle", "energy_eV": 2.08, "lengths_Å": {"H127–N91": 1.09, "S121–C122": 2.14, "C123–H127": 1.83}, "angles_deg": {"C123–H127–N91": 155}, "imaginary_wavenumber_per_cm": 302, "bonded_neighbours_Å": {"N91": "H93 1.02, H92 1.05, H127 1.09, Si61 1.80", "S121": "Si64 2.10, C122 2.14", "C122": "H125 1.09, H126 1.09, C123 1.43, S121 2.14", "C123": "H128 1.09, C122 1.43, S124 1.78", "H127": "N91 1.09"}, "bader_charges_e": {"N91": -1.49, "S121": -1.06, "C122": 0.01, "C123": -0.31, "H127": 0.46}, "gap_eV": {"r²SCAN+rVV10": 2.6, "HSE06-D3(BJ)": 3.25}, "dipole_e_Å": -0.63}, {"state": "the path's end", "is": "a minimum", "energy_eV": 0.98, "lengths_Å": {"H127–N91": 1.02, "S121–C122": 3.58, "C123–H127": 2.79}, "bonded_neighbours_Å": {"N91": "H127 1.02, H93 1.03, H92 1.05, Si61 1.83", "S121": "Si64 2.05", "C122": "H126 1.08, H125 1.08, C123 1.33", "C123": "H128 1.08, C122 1.33, S124 1.76", "H127": "N91 1.02"}, "bader_charges_e": {"N91": -1.42, "S121": -1.4, "C122": -0.04, "C123": -0.2, "H127": 0.43}, "gap_eV": {"r²SCAN+rVV10": 3.29, "HSE06-D3(BJ)": 4.01}, "dipole_e_Å": -0.49}, {"state": "the surface after the step", "is": "a minimum", "lengths_Å": {"H127–N91": 1.02}, "bonded_neighbours_Å": {"N91": "H127 1.02, H93 1.03, H92 1.05, Si61 1.84", "S121": "Si64 2.05", "H127": "N91 1.02"}, "bader_charges_e": {"N91": -1.41, "S121": -1.41, "H127": 0.43}, "gap_eV": {"r²SCAN+rVV10": 3.17, "HSE06-D3(BJ)": 3.89}, "band_edges_from_the_vacuum_eV": {"r²SCAN+rVV10": {"highest_filled": -5.77, "lowest_empty": -2.59}, "HSE06-D3(BJ)": {"highest_filled": -6.21, "lowest_empty": -2.32}}, "dipole_e_Å": -0.59}, {"state": "the leaving gas", "is": "a molecule of C₂H₄S", "bonded_neighbours_Å": {"C122": "H125 1.08, H126 1.08, C123 1.33", "C123": "H128 1.08, C122 1.33, S124 1.75"}, "bader_charges_e": {"C122": 0.01, "C123": -0.19}, "homo_lumo_gap_eV": {"r²SCAN+rVV10": 4.81, "HSE06-D3(BJ)": 5.6}}], "vibrations_at_its_top": {"method": "r²SCAN+rVV10, harmonic, with imaginary wavenumbers written as negative", "moving_atoms": "C2H7NS2", "zero_point_energy_less_the_reactants_eV": -0.09, "wavenumbers_per_cm": [3367, 3147, 3073, 3063, 2938, 2539, 2230, 1589, 1566, 1492, 1440, 1277, 1197, 1127, 1105, 977, 915, 906, 890, 758, 613, 597, 513, 426, 381, 365, 356, 326, 292, 209, 147, 132, 110, 73, 59, -288]}, "positions_Å": {"the saddle": "Si61 9.44 2.77 12.25; Si64 7.86 7.51 12.58; N91 9.11 3.04 14.00; H92 9.98 2.82 14.53; H93 8.39 2.42 14.38; S121 6.78 7.40 14.38; C122 8.35 6.72 15.66; C123 8.72 5.34 15.63; S124 7.94 4.26 16.80; H125 7.83 7.11 16.54; H126 9.12 7.41 15.33; H127 8.82 4.02 14.38; H128 9.80 5.20 15.55; H129 8.43 4.71 17.98", "the surface after the step": "Si61 9.45 2.77 12.20; Si64 7.86 7.55 12.65; N91 9.09 3.06 13.98; H92 9.97 2.92 14.54; H93 8.39 2.41 14.36; S121 6.97 7.62 14.49; H127 8.71 3.98 14.16"}}, {"sort": "leaving with a proton of the face's", "equation": "C₂H₅S₂* + H* → ethanedithiol", "reacting_bonds": {"where_the_product's_search_began": "with the proton of an NH bonded to two Si, for the first molecule that was tried", "bonds_to_form": ["H89–S121"], "bonds_to_break": ["N65–H89", "S121–Si64"]}, "outcome": "No path for this step was found, so the barrier is unknown. The search ended thus: “The path has a hump, at which no saddle was found.” The product is the lowest that a separate search with the potential found, relaxed by DFT. DFT relaxed another start at this site to a minimum with the by-product still adsorbed, and that gives the products on the surface. No way to it was joined.", "values": [{"quantity": "reaction energy with all the products on the surface, from the surface before it", "eV": {"r²SCAN+rVV10": 2.98, "HSE06-D3(BJ)": 3.1, "optB88-vdW": 2.77, "rev-vdW-DF2": 2.79, "ωB97M-V": 2.98}, "agreement": "The slab's 5 methods with dispersion agree on the sign, and span 0.33 eV, or 11% of r²SCAN+rVV10's value."}, {"quantity": "reaction energy with the by-product in the gas, from the surface before it", "eV": {"r²SCAN+rVV10": 3.77, "HSE06-D3(BJ)": 4.02, "optB88-vdW": 3.72, "rev-vdW-DF2": 3.54, "ωB97M-V": 3.85}, "agreement": "The slab's 5 methods with dispersion agree on the sign, and span 0.48 eV, or 13% of r²SCAN+rVV10's value."}, {"quantity": "desorption energy of the by-product, which includes the surface's relaxation afterwards, with no barrier searched for", "eV": {"r²SCAN+rVV10": 0.79, "HSE06-D3(BJ)": 0.92, "optB88-vdW": 0.95, "rev-vdW-DF2": 0.76, "ωB97M-V": 0.87}, "agreement": "The slab's 5 methods with dispersion agree on the sign, and span 0.19 eV, or 24% of r²SCAN+rVV10's value."}], "states": [{"state": "the surface after the step", "is": "a minimum", "bonded_neighbours_Å": {"Si64": "N65 1.60, N43 1.63, N55 1.67", "N65": "Si64 1.60, Si47 1.69"}, "bader_charges_e": {"Si64": 3.08, "N65": -2.3}, "gap_eV": {"r²SCAN+rVV10": 3.42, "HSE06-D3(BJ)": 4.29}, "band_edges_from_the_vacuum_eV": {"r²SCAN+rVV10": {"highest_filled": -5.91, "lowest_empty": -2.49}, "HSE06-D3(BJ)": {"highest_filled": -6.46, "lowest_empty": -2.18}}, "dipole_e_Å": -0.54}, {"state": "the products together on the surface", "bonded_neighbours_Å": {"Si64": "N65 1.60, N43 1.63, N55 1.67", "N65": "Si64 1.60, Si47 1.69", "H89": "S121 1.34", "S121": "H89 1.34, C122 1.82"}, "bader_charges_e": {"Si64": 3.07, "N65": -2.29, "H89": -0.01, "S121": -0.01}, "gap_eV": {"r²SCAN+rVV10": 3.45, "HSE06-D3(BJ)": 4.35}, "dipole_e_Å": -0.35}]}], "rates": {"about": "Rates are by transition-state theory, from each named method's energies on r²SCAN+rVV10's structures, with a value for each temperature. The spread is the range of the methods' logarithms. rev-vdW-DF2 and optB88-vdW are close kin, so their agreement shows little. Gases are ideal, with their translation, rigid rotation, symmetry number and spin. Calculated vibrations are r²SCAN+rVV10's harmonic ones, of the whole molecule and of the surface's light atoms that it engages. A small imaginary one counts as real, and any under 50 cm⁻¹ is raised to that. Estimated vibrations come from a rule of ours, which turns a gas's rigid motions into soft vibrations and is fitted to calculated ones, so their prefactors are only typical ones. On 919 calculated states, most of them outside that fit, it misses the free energy's thermal part by 12% on average (about 13-fold in a rate at 280 °C), and by far more with bulky ligands, so it's shifted to match a like calculated state where there is one. Every site is taken to cover 0.2 nm², to match the calculated one, to ignore its neighbours and to trap each molecule that strikes it while it's empty. Desorption follows from that by detailed balance. “At once” marks a constant over kT/h, about 10¹³ s⁻¹, where this theory fails and no spread is given. A reaction's rate is how fast an unreacted site is converted for good, if that were its only reaction. A layer's group that leaves as a molecule counts as lost only once it's in the gas. Tunnelling, other conformers and a weakly bound molecule's free gliding are left out, so the spread isn't the whole error. These are single steps on an ideal face, and not rates of growth.", "celsius": [150, 250, 350, 450], "reactions": [{"equation": "C₂H₅S₂* → C₂H₄S + S* + H*", "vibrations": "calculated", "over_its_transition_state": {"log10_prefactor_per_second_at_250_C": 12.5, "arrhenius_activation_energy_eV_at_250_C": {"r²SCAN+rVV10": 1.99, "rev-vdW-DF2": 1.87, "optB88-vdW": 1.92, "HSE06-D3(BJ)": 2.08, "ωB97M-V": 2.32}, "log10_rate_constant_per_second": {"r²SCAN+rVV10": [-11.2, -6.7, -3.6, -1.4], "rev-vdW-DF2": [-9.7, -5.5, -2.6, -0.5], "optB88-vdW": [-10.3, -6.0, -3.0, -0.9], "HSE06-D3(BJ)": [-12.3, -7.5, -4.3, -2.0], "ωB97M-V": [-15.1, -9.8, -6.2, -3.6], "spread": [5.4, 4.3, 3.6, 3.1]}}, "log10_reverse_rate_constant_per_second": {"r²SCAN+rVV10": [-1.9, 0.4, 2.0, 3.1], "rev-vdW-DF2": [-1.2, 1.0, 2.5, 3.6], "optB88-vdW": [-1.8, 0.5, 2.1, 3.2], "HSE06-D3(BJ)": [-2.2, 0.2, 1.8, 3.0], "ωB97M-V": [-4.6, -1.8, 0.2, 1.6], "spread": [3.4, 2.8, 2.3, 2.0]}, "desorption_of_its_by_product": {"log10_prefactor_per_second_at_250_C": 15.5, "arrhenius_activation_energy_eV_at_250_C": {"r²SCAN+rVV10": 0.45, "rev-vdW-DF2": 0.42, "optB88-vdW": 0.56, "HSE06-D3(BJ)": 0.54, "ωB97M-V": 0.5}, "log10_rate_constant_per_second": {"r²SCAN+rVV10": [10.1, 11.1, 11.8, 12.3], "rev-vdW-DF2": [10.4, 11.4, 12.0, 12.5], "optB88-vdW": [8.7, 10.0, 10.9, 11.5], "HSE06-D3(BJ)": [9.0, 10.3, 11.1, 11.7], "ωB97M-V": [9.4, 10.6, 11.4, 11.9], "spread": [1.7, 1.4, 1.1, 1.0]}}, "log10_rate_per_site_per_second_if_it_were_the_only_reaction": {"r²SCAN+rVV10": [-11.2, -6.7, -3.6, -1.4], "rev-vdW-DF2": [-9.7, -5.5, -2.6, -0.5], "optB88-vdW": [-10.3, -6.0, -3.0, -0.9], "HSE06-D3(BJ)": [-12.3, -7.5, -4.3, -2.0], "ωB97M-V": [-15.1, -9.8, -6.2, -3.6], "spread": [5.4, 4.3, 3.6, 3.1]}}, {"equation": "C₂H₅S₂* + H* → ethanedithiol", "note": "No path was found, so it has no rate."}]}, "notes_on_the_results": {"doubts": ["The layer is crowded, in that its weakest molecule gains 0.3 eV less than a lone one in r²SCAN+rVV10. Any one molecule's loss can relieve that, so a fast loss may only thin the layer."]}, "run_times": ["r²SCAN+rVV10 relaxation, with the learned potential PET-MAD choosing the steps, 4 runs (119 to 129 atoms): 39 to 302 s each on 16 vCPUs (AMD EPYC, Intel Xeon).", "r²SCAN+rVV10 single point, with a search for lower electronic states, 9 runs (119 to 129 atoms): 36 to 155 s each on 16 vCPUs (AMD EPYC, Intel Xeon).", "search for the step's paths with the learned potential PET-MAD and D3(BJ), 2 runs (129 atoms): 5,012 to 6,081 s each on 32 vCPUs (AMD EPYC).", "r²SCAN+rVV10 search for saddles and their ends in the DFT code, with the learned potential PET-MAD choosing the steps, 2 runs (129 atoms): 1,173 to 6,678 s each on 16 vCPUs (AMD EPYC, Intel Xeon).", "r²SCAN+rVV10 relaxation of a molecule in the DFT code, with the learned potential PET-MAD choosing the steps, 2 runs (7 to 10 atoms): 33 to 46 s each on 8 vCPUs (AMD EPYC, Intel Xeon).", "r²SCAN+rVV10 single point of a molecule in the DFT code, with a search for lower electronic states, 2 runs (7 to 10 atoms): 25 to 101 s each on 8 vCPUs (AMD EPYC, Intel Xeon).", "rev-vdW-DF2 single point of a molecule in the DFT code, with a search for lower electronic states, 2 runs (7 to 10 atoms): 38 to 54 s each on 8 vCPUs (AMD EPYC, Intel Xeon).", "optB88-vdW single point of a molecule in the DFT code, with a search for lower electronic states, 2 runs (7 to 10 atoms): 39 to 53 s each on 8 vCPUs (AMD EPYC, Intel Xeon).", "HSE06-D3(BJ) single point of a molecule in the DFT code, with a search for lower electronic states, 2 runs (7 to 10 atoms): 19 to 45 s each on 8 vCPUs (AMD EPYC).", "ωB97M-V single point of a molecule in the DFT code, with a search for lower electronic states, 2 runs (7 to 10 atoms): 79 to 211 s each on 8 vCPUs (AMD EPYC, Intel Xeon).", "rev-vdW-DF2 single point, with a search for lower electronic states, 4 runs (119 to 129 atoms): 31 to 87 s each on 16 vCPUs (AMD EPYC, Intel Xeon).", "optB88-vdW single point, with a search for lower electronic states, 4 runs (119 to 129 atoms): 44 to 68 s each on 16 vCPUs (AMD EPYC, Intel Xeon).", "HSE06-D3(BJ) single point, with a search for lower electronic states, 4 runs (119 to 129 atoms): 115 to 250 s each on 16 vCPUs (AMD EPYC).", "ωB97M-V single point, with a search for lower electronic states, 4 runs (119 to 129 atoms): 471 to 1,089 s each on 16 vCPUs (AMD EPYC, Intel Xeon).", "rev-vdW-DF2 single points on 3 structures in the DFT code, with a search for lower electronic states (129 atoms): 83 s on 16 vCPUs (AMD EPYC).", "optB88-vdW single points on 3 structures in the DFT code, with a search for lower electronic states (129 atoms): 91 s on 16 vCPUs (AMD EPYC).", "HSE06-D3(BJ) single points on 3 structures in the DFT code, with a search for lower electronic states (129 atoms): 381 s on 16 vCPUs (AMD EPYC).", "ωB97M-V single points on 3 structures in the DFT code, with a search for lower electronic states (129 atoms): 2,012 s on 16 vCPUs (Intel Xeon).", "search for the lowest product with the learned potential PET-MAD and D3(BJ) (129 atoms): 333 s on 32 vCPUs (AMD EPYC).", "r²SCAN+rVV10 search near a path's top in the DFT code, with the learned potential PET-MAD choosing the steps (129 atoms): 302 s on 16 vCPUs (AMD EPYC).", "r²SCAN+rVV10 force constants by finite differences in the DFT code, 6 runs (122 to 129 atoms): 254 to 1,649 s each on 16 vCPUs (AMD EPYC, Intel Xeon).", "r²SCAN+rVV10 force constants by finite differences in the DFT code (7 atoms): 118 s on 8 vCPUs (AMD EPYC)."]}